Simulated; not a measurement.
{"formula": "Cs2YCd3F12", "space_group": "R-3m", "property": "optical response and colour of a metal", "method": {"name": "r²SCAN", "program": "dft", "known_error": "In our tests on 21 metals, its reflectance near 633 nm missed the measured one by 4 percentage points in the median, but by 19 to 28 in copper, TiN and AuAl₂, and in an earlier test by 38 in VN."}, "notes": ["The spectrum is that of independent particles, without local fields or spin–orbit coupling. The free electrons' damping isn't calculated, but taken as 0.1 eV. The transitions between bands are smeared by 0.1 eV, and their lifetimes, which would smooth peaks and dips, are left out.", "A reflectance is a flat surface's at normal incidence, and the colour is that of its mirror reflection in daylight. They and ε are means over polarisations. The film is free-standing and has that mean ε, and the sunlight is AM1.5G. The sphere is far smaller than the wavelength, and a value for a range is a mean over photon energy.", "The lowest plasmon is taken as the first energy at which ε₁ rises through zero with an ε₂ under 2, or under 5 if that zero is sharp. The strongest peak of energy loss can lie far higher."], "caution": "The crystal's structure or ground state is in some doubt; see the notes after the results.", "structure": {"cell": {"a": 7.904, "c": 20.096}, "sites": [["Cs", "6c", 0, 0, 0.3886], ["Y", "3a", 0, 0, 0], ["Cd", "9d", 0.5, 0, 0.5], ["F", "18h", 0.1333, 0.8667, 0.9416], ["F", "18h", 0.1358, 0.8642, 0.1871]], "relaxed_in": "r²SCAN", "starting_structure": "a calculated one from the Alexandria database"}, "values": {"unscreened_plasma_energy_of_free_electrons_eV": 1.12, "least_unscreened_plasma_energy_over_polarisations_eV": 0.15, "polarisation_of_plasmon_and_onset": "across c", "lowest_plasmon_eV": 1.09, "interband_onset_eV": null, "width_of_clear_window_above_plasmon_eV": 0.52, "reflectance_percent": {"450 nm": 2, "550 nm": 2, "633 nm": 5, "650 nm": 5}, "permittivity_at_633_nm": {"ε1": 1.3, "ε2": 0.61}, "interband_ε2": {"0.5 eV": 6.8, "0.75 eV": 0.11, "1 eV": 0.13, "1.25 eV": 0.48, "1.5 eV": 0.55, "2 eV": 0.53, "3 eV": 0.07, "5 eV": 0.02}, "colour_CIELAB": {"L*": 18, "a*": 9, "b*": 6, "C*": 11}, "sunlight_absorbed_by_an_opaque_piece_percent": 88, "daylight_through_a_10_nm_film_percent": 96, "width_of_hyperbolic_range_eV": 0.57, "absorption_of_a_small_sphere_in_water_um2_per_um3": {"400 to 700 nm": 3.3, "700 to 1350 nm": 4.0}, "mean_interband_ε2_from_800_to_2500_nm": 0.7}, "ground_state": {"method": "r²SCAN", "program": "dft", "energy_above_hull_meV_per_atom": 76, "magnetic_order": "none"}, "notes_on_the_results": {"notes": ["The free electrons' plasma energy is 1.12 eV (1.4 across c and 0.1 along c). The plasmon is given for light polarised across c, where the crystal conducts best. With the transitions between bands, the lowest plasmon lies at 1.09 eV, where that polarisation's ε₁ rises through zero and ε₂, with the free electrons' part, is 0.35. By axis, the lowest plasmons are: 1.09 eV across c and none under 8 eV along c.", "Up to 8 eV, the mean ε₂ of the transitions between bands has a local peak of 1.0 at 1.8 eV. For light polarised across c, the ε₂ of the transitions between bands is already over 1 at 0.3 eV, the lowest energy that is looked at, so no onset is given. But it falls under 1 higher up. Counting only energies below 5 eV, it stays there longest from 1.92 eV, and that stretch ends at 9.40 eV. It stays under 1 from the plasmon up to 1.61 eV, which is a clear window of 0.52 eV.", "Between 0.5 and 5 eV, a small sphere of it in water absorbs with its most prominent peak at 0.78 eV, where its cross-section for each volume is 111 μm² per μm³ and ε is −3.6 + 0.50i for the polarisation that absorbs most. The sphere's plasmon needs ε₁ near −3.5 and a small ε₂.", "From 0.47 eV to 1.04 eV the crystal is hyperbolic: ε₁ is negative for one polarisation and positive for another, and in both larger in size than ε₂. The loss matters least at 0.74 eV, where ε is −4.5 + 0.61i across c and 2.3 + 0.04i along c. Its lower end is set by the negative ε₁, and just beyond it ε is −16 + 17i across c. Its upper end is set by the negative ε₁, and just beyond it ε is −0.29 + 0.34i across c.", "The remaining notes are on the crystal's structure and ground state.", "The ground state's Fermi level lies about 0.4 eV below a gap of about 4.9 eV, with 1 hole between them for every 18 atoms.", "By the formula's charges, its anions' p bands have holes, which r²SCAN tends to spread too far. A real crystal would probably trap those, on single anions or between two, and so have a gap."]}, "run_times": {"this_property": ["r²SCAN single point with independent-particle optics (18 atoms, 6×6×6 k-mesh, 196 bands, k·p interpolation between the k-points): 60 s on 16 vCPUs (Intel Xeon)."]}}